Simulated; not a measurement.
{"formula": "PbV(OH)2F3", "space_group": "P-1", "property": "magnetic ordering temperature, exchange couplings and magnons", "method": {"name": "r²SCAN+U+rVV10 (U = 1 eV on V) fit to collinear orders' energies, with a classical Monte Carlo", "program": "The DFT code and UppASD 6.0.2", "known_error": "On oxides and fluorides with a U it was mostly too low, and came within a quarter of the measured ordering temperature for 7 of 9 in our first test but only 1 of 11 in a second, where it gave 0.1 to 2 times the measured one, and it was far too high for a ferromagnetic iodide."}, "notes": ["The couplings are from the energies of collinear orders, with the relaxed crystal held. 18 runs were made, in cells of up to 36 atoms. The k-meshes have 24 to 60 points.", "The Curie–Weiss temperature is much rougher than an ordering temperature, and can have the wrong sign where couplings compete.", "A coupling's neighbours are the number of such pairs that an atom of its first site has, on average.", "With the same couplings, quantum spins S would have mean-field and Curie–Weiss temperatures (S + 1)/S times as large as these classical ones.", "With a U the couplings and magnons may still be too strong. Classical spins order too low, which can hide that in the temperature.", "The values leave out spin–orbit coupling.", "The remaining notes are on the crystal's structure and ground state.", "In our tests on five chlorides and bromides, the gap in r²SCAN with a U was up to 1.5 eV too narrow. We have tested no fluoride, whose gap may be several eV too narrow.", "r²SCAN+U+rVV10 can choose the wrong magnetic order, or give one to a crystal that really has none."], "structure": {"cell": {"a": 5.132, "b": 6.24, "c": 6.988, "alpha": 74.61, "beta": 88.07, "gamma": 72.08}, "sites": [["Pb", "2i", 0.2063, 0.1839, 0.1877], ["V", "2i", 0.161, 0.3092, 0.6739], ["O", "2i", 0.1065, 0.6473, 0.5562], ["O", "2i", 0.1024, 0.6063, 0.1252], ["H", "2i", 0.2742, 0.6934, 0.5421], ["H", "2i", 0.2744, 0.6445, 0.1256], ["F", "2i", 0.2021, 0.9827, 0.7807], ["F", "2i", 0.4459, 0.278, 0.8739], ["F", "2i", 0.4427, 0.2375, 0.4889]], "relaxed_in": "r²SCAN+U+rVV10 (U = 1 eV on V)", "starting_structure": "a calculated one from the Open Quantum Materials Database"}, "values": {"neel_temperature_K": null, "mean_field_temperature_K": null, "curie_weiss_temperature_K": -39, "model_keeps_the_order": true, "magnon_bandwidth_meV": null, "mean_spins_with_what_they_induce_μB": {"V": 2.0}, "chief_couplings": [{"pair": "V–V", "distance_Å": 3.01, "neighbours": 1, "spins": "opposed", "J_meV": -10.1}, {"pair": "V–V", "distance_Å": 5.01, "neighbours": 1, "spins": "parallel", "J_meV": 0.14}, {"pair": "V–V", "distance_Å": 5.13, "neighbours": 2, "spins": "opposed", "J_meV": -0.03}]}, "ground_state": {"method": "r²SCAN+U+rVV10", "program": "dft", "energy_above_hull_meV_per_atom": 4, "magnetic_order": "antiferromagnetic"}, "notes_on_the_results": {"notes": ["They are fitted to E = −Σ J e·e over pairs of unit vectors, so a positive J favours parallel spins. There are 7 couplings, out to 5.7 Å, which take in those of longer bonds. Of the couplings, 4 are too small to tell from none, and taken as none. The fit misses the energies by 0.03 meV per spin, where those energies span 10 meV per spin.", "All of one atom's couplings add up to: V +10.3 meV. In such a sum each counts as positive where it favours this order. In the model, parallel spins lie 10 meV per spin above this order, with the structure held.", "In the model this order is stable against every small turn, so no spiral, canting or other order lies lower.", "In a classical Monte Carlo (UppASD) it is disordered even at a twenty-fifth of the 40 K of mean field, so no ordering temperature or magnons are given. Its couplings of over a twentieth of the strongest join the spins only into small groups."]}, "run_times": {"this_property": ["r²SCAN+U+rVV10 single point, 18 runs (spin-polarised): from 9 s (36 atoms, 36 k-points) to 60 s (36 atoms, 32 k-points) on 16 vCPUs, summing to 8.1 min.", "UppASD, classical Heisenberg Monte Carlo temperature scan with the model's ground state and spin waves (4 spins and 8 couplings per cell, supercells of some thousands of spins): 7 s on 16 vCPUs (AMD EPYC).", "Together these used 2.2 vCPU-hours."]}}